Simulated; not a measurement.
{"subject": "a clean grain boundary", "material": "W (bcc)", "boundary": "Σ49 (853)[-111] symmetric tilt boundary", "method": "Plane-wave PAW DFT in our DFT code, at 0 K, without vibrations or spin–orbit coupling. The cell is a periodic bicrystal of 90 atoms, with two equivalent boundaries about 15 Å apart. r²SCAN relaxed its atoms (to 0.01 eV/Å, from a shaken start in place of the program's test for saddles) and its third vector, with the other two held at r²SCAN's bulk lattice. The boundary's energy is the bicrystal's excess over the perfect crystal, on the same k-points in the plane. The work of separation is the energy to part one boundary into two faces in the same repeat, so it has no plastic work and no larger reconstruction. The faces are as the cut leaves them, and may keep part of the boundary. r²SCAN relaxed the faces on a coarser mesh, and their energy is on the bicrystal's. The values in PBEsol and RPBE are single points on r²SCAN's structures, scaled evenly to each method's own bulk volume. The bicrystal's mesh has 68 k-points, a Gaussian smearing of 0.15 eV is extrapolated to none, and the smooth cutoff's middle is 450 eV in r²SCAN, 450 eV in PBEsol and 450 eV in RPBE. The search for lower electronic states was on for these energies.", "search": "Potentials only proposed the structures. 3,521 trials, many with annealing, varied the grains' slide and the boundary's number of atoms, in repeats of up to 2 coincidence cells. Most ran on the learned potential NEP89, and the learned potential PET-MAD ranked the best. The first two searches, which were independent, did not end on the same energy. r²SCAN relaxed 4 candidates, and this is the lowest that ended soundly, or the simplest within 0.003 J/m² plus 0.7% of it. The cut is the weakest that the potential found among 59 flat and wavy ones, with the two weakest compared in r²SCAN.", "lab_check": "This sort missed its lab check, of clean boundaries in metals. The median of three of our higher-energy boundaries stood for a polycrystal. The energies were measured hot, and ours are at 0 K. Works of separation are unchecked.", "our_tests": "These are of samples from all our crystals. Of 62 boundaries searched again, about three times as long and from other seeds, 4 fell by 3 to 5% in energy and no other by over 1%. In 30, grains 1.7 times as thick changed the energy by 1.3% on average (at most 6.5%), and the excess volume by 0.03 Å (10% of its mean). Relaxing 13 again, with no symmetry and the program's own tolerances and test for saddles, left 12 within 0.5%, while one grain of the other transformed. On six, VASP's r²SCAN was within 3% of our DFT code's in the work of separation, and in the energy within 4%, or 0.003 J/m² for a twin of 0.02.", "geometry": {"relation": "The upper grain is the lower one turned by 180° about the boundary's normal.", "disorientation_deg": 43.6, "lower_grain's_directions": {"x": "[-111]", "y": "[2 -11 13]"}, "r²SCAN_lattice_constants_A": [3.169, 3.169, 3.169], "in_series": ["symmetric tilt about [-111], at 43.6° (the tilt angle, which is 0° on (110))"]}, "boundary_energy_J_m2": {"r²SCAN": 2.48, "PBEsol": 2.373, "RPBE": 2.208}, "work_of_separation_J_m2": {"r²SCAN": 5.12, "PBEsol": 5.31, "RPBE": 4.44}, "agreement": "The methods agree on the sign of the boundary's energy, and span 11% of r²SCAN's value. The methods agree on the sign of the work of separation, and span 17% of r²SCAN's value.", "r²SCAN_plain_faces": {"about": "r²SCAN relaxed the perfect crystal's slab, 14 Å thick or more and in its smallest repeat, at the flat cut on this plane that the potential found weakest. Where the grains' planes differ, it's the mean of their two slabs. The work to those faces is the work of that cleaving less the boundary's energy.", "work_of_cleaving_the_perfect_crystal_J_m2": 7.64, "work_of_separation_to_those_faces_J_m2": 5.16}, "r²SCAN_form": {"about": "A bond joins atoms within 3.83 Å. An atom is disturbed if its nearest shells, of twelve or more atoms, lie, as a root mean square, over a tenth of the shortest bond from their places in either grain. A hole's radius is the distance from its middle to the nearest nucleus. Counts are for one boundary.", "excess_volume_A3_per_A2": 0.26, "repeat_in_coincidence_cells": 1, "repeat's_area_A2": 49.7, "the_boundary's_plane_is": "no mirror or glide plane", "disturbed_atoms_per_nm2": 30.2, "net_bonds_missing_per_nm2": 8.0, "bonds_cut_in_separation_per_nm2": 58.3, "shortest_distances_A": {"bicrystal": {"W–W": 2.52}, "bulk": {"W–W": 2.74}}, "roomiest_hole's_radius_A": {"bicrystal": 2.12, "bulk": 1.77}}, "r²SCAN_sites": {"about": "The 12 most disturbed of the boundary's unlike sites, and then the bulk's.", "columns": ["element", "height_over_the_boundary_A", "in_each_repeat", "bonds", "shortest_bond_A", "mean_bond_A", "voronoi_volume_A3", "bader_charge_e"], "rows": [["W", 0.51, 1, 13, 2.52, 2.9, 15.7, -0.07], ["W", 0.54, 1, 13, 2.57, 2.94, 16.4, -0.07], ["W", 0.67, 1, 14, 2.71, 2.98, 16.8, 0.02], ["W", 1.08, 1, 13, 2.72, 3.04, 18.7, 0.03], ["W", 1.02, 1, 15, 2.7, 3.1, 17.9, 0.04], ["W", -0.74, 1, 13, 2.74, 2.99, 17.8, -0.05], ["W", -0.72, 1, 13, 2.73, 2.94, 16.8, -0.03], ["W", -1.82, 1, 12, 2.57, 2.85, 16.0, -0.09], ["W", -1.79, 1, 13, 2.52, 2.89, 15.4, -0.1], ["W", -0.7, 1, 14, 2.66, 2.94, 15.7, -0.02], ["W", 1.95, 1, 14, 2.64, 2.95, 15.9, 0.0], ["W", -2.39, 1, 14, 2.69, 3.07, 18.2, 0.04], ["W", "bulk", null, 14, 2.74, 2.93, 15.9, 0.0]]}, "r²SCAN_other_forms": [{"repeat_in_coincidence_cells": 1, "boundary_energy_J_m2": 2.492, "excess_volume_A3_per_A2": 0.27}, {"repeat_in_coincidence_cells": 1, "boundary_energy_J_m2": 2.503, "excess_volume_A3_per_A2": 0.28}], "r²SCAN_structure": {"about": "The relaxed bicrystal, in Cartesian Å. One boundary lies at z = 14.67, and the other at about 0.", "cell": [[2.744, 0.0, 0.0], [0.915, 18.112, 0.0], [0.0, 0.0, 29.34]], "atoms": ["W 2.29 4.76 0.51", "W 1.36 11.55 0.54", "W 2.30 0.25 0.67", "W 1.30 7.22 1.02", "W 3.12 14.07 1.08", "W 1.28 2.68 1.95", "W 3.14 9.54 2.08", "W 2.23 16.37 2.22", "W 0.41 5.14 2.90", "W 2.25 11.98 2.98", "W 0.39 0.63 3.35", "W 2.23 7.52 3.68", "W 1.32 14.36 3.81", "W 2.21 3.06 4.44", "W 1.31 9.92 4.61", "W 3.14 16.73 4.86", "W 1.31 5.48 5.38", "W 3.14 12.33 5.49", "W 1.31 1.03 5.94", "W 3.14 7.88 6.25", "W 2.23 14.72 6.42", "W 0.39 3.43 6.98", "W 2.23 10.28 7.15", "W 1.31 17.13 7.46", "W 2.23 5.83 7.91", "W 1.31 12.68 8.02", "W 2.23 1.42 8.54", "W 1.32 8.24 8.80", "W 3.14 15.10 8.97", "W 1.32 3.78 9.59", "W 3.15 10.63 9.72", "W 2.24 17.53 10.05", "W 0.40 6.18 10.43", "W 2.21 13.03 10.51", "W 0.43 1.78 11.20", "W 2.25 8.62 11.35", "W 1.31 15.47 11.47", "W 2.29 4.12 12.28", "W 1.36 10.96 12.36", "W 3.15 17.83 12.67", "W 1.29 6.55 12.85", "W 3.09 13.36 12.88", "W 1.40 2.04 13.93", "W 0.46 8.91 13.95", "W 2.21 15.67 13.98", "W 1.37 13.35 15.18", "W 2.30 6.56 15.21", "W 1.36 17.86 15.34", "W 2.36 10.89 15.69", "W 0.54 4.04 15.75", "W 2.38 15.43 16.62", "W 0.51 8.57 16.75", "W 1.43 1.74 16.89", "W 3.25 12.98 17.57", "W 1.41 6.13 17.65", "W 3.26 17.49 18.02", "W 1.43 10.59 18.35", "W 2.34 3.75 18.48", "W 1.45 15.06 19.11", "W 2.35 8.19 19.28", "W 0.52 1.38 19.53", "W 2.35 12.64 20.05", "W 0.52 5.78 20.16", "W 2.35 17.09 20.61", "W 0.52 10.23 20.92", "W 1.43 3.39 21.09", "W 3.26 14.68 21.65", "W 1.43 7.83 21.82", "W 2.35 0.98 22.13", "W 1.43 12.28 22.58", "W 2.35 5.43 22.69", "W 1.43 16.69 23.21", "W 2.34 9.87 23.47", "W 0.52 3.01 23.64", "W 2.34 14.33 24.26", "W 0.51 7.48 24.39", "W 1.42 0.59 24.72", "W 3.26 11.93 25.10", "W 1.45 5.09 25.18", "W 3.23 16.33 25.87", "W 1.41 9.50 26.02", "W 2.34 2.64 26.14", "W 1.37 14.00 26.95", "W 2.30 7.15 27.03", "W 0.50 0.28 27.34", "W 2.37 11.57 27.52", "W 0.57 4.75 27.55", "W 2.26 16.07 28.60", "W 3.20 9.20 28.62", "W 1.45 2.45 28.65"]}, "run_times": ["search for the boundary's low forms, on the learned potential NEP89 (in LAMMPS) and the learned potential PET-MAD, 4 runs: 502 to 976 s each on 16 vCPUs (AMD EPYC).", "r²SCAN relaxation of the bulk, in our DFT code (1 atoms): 18 s on 16 vCPUs (AMD EPYC).", "r²SCAN relaxation of one form of the boundary, with single points of it and of the perfect crystal, in our DFT code, 3 runs (90 to 92 atoms): 984 to 1,366 s each on 16 vCPUs (AMD EPYC 9755).", "r²SCAN relaxation of one form of the boundary, with single points of it and of the perfect crystal, in our DFT code (182 atoms): 767 s on 32 vCPUs (AMD EPYC).", "r²SCAN single points of the bicrystal and the perfect crystal, in our DFT code, 3 runs (90 to 92 atoms): 1,322 to 2,902 s each on 16 vCPUs (Intel Xeon).", "search for the weakest cut, on the learned potential PET-MAD (90 atoms): 60 s on 16 vCPUs (Intel Xeon).", "r²SCAN relaxation and single point of the cleaved cell, in our DFT code, 2 runs (90 atoms): 1,693 to 2,304 s each on 32 vCPUs (AMD EPYC, Intel Xeon).", "PBEsol relaxation of the bulk, in our DFT code (1 atoms): 13 s on 16 vCPUs (AMD EPYC).", "PBEsol single points of the bicrystal and the perfect crystal, in our DFT code (90 atoms): 544 s on 16 vCPUs (AMD EPYC).", "PBEsol single point of the cleaved cell, in our DFT code (90 atoms): 445 s on 32 vCPUs (Intel Xeon).", "RPBE relaxation of the bulk, in our DFT code (1 atoms): 14 s on 16 vCPUs (AMD EPYC).", "RPBE single points of the bicrystal and the perfect crystal, in our DFT code (90 atoms): 1,769 s on 16 vCPUs (Intel Xeon).", "RPBE single point of the cleaved cell, in our DFT code (90 atoms): 970 s on 32 vCPUs (AMD EPYC 9755).", "search for the perfect crystal's weakest flat cut, on the learned potential PET-MAD (44 atoms): 27 s on 8 vCPUs (AMD EPYC).", "r²SCAN relaxation and single point of the cleaved cell, in our DFT code (44 atoms): 1,180 s on 16 vCPUs (Intel Xeon)."]}